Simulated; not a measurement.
{"formula": "Ca5Sn3", "space_group": "P6_3/mcm", "property": "plasma frequency and Fermi velocity", "method": {"name": "r²SCAN", "program": "The DFT code and BoltzTraP2 26.3.1", "known_error": "In our tests on 28 metals, its plasma frequencies missed the measured ones by 13% in the median and were mostly too high, most of all in the magnets Fe and FeSn, at 1.7 and 2.6 times the measured."}, "notes": ["BoltzTraP2 interpolated the bands from 616 irreducible k-points. The sums over the Fermi surface are at 300 K, without spin–orbit coupling. The plasma frequency is Drude's, unscreened. All electrons are taken to have one mean free path λ, which isn't calculated. Correlations that make electrons heavier are left out."], "caution": "The crystal's structure or ground state is in some doubt; see the notes after the results.", "values": {"plasma_frequency_eV": 1.82, "rms_fermi_velocity_1e5_m_per_s": 2.24, "resistivity_times_mean_free_path_1e-16_ohm_m2": 35.1, "lowest_plasma_frequency_eV": 1.28, "highest_plasma_frequency_eV": 2.58, "resistivity_times_mean_free_path_along_best_axis_1e-16_ohm_m2": 18.4, "resistivity_times_mean_free_path_along_worst_axis_1e-16_ohm_m2": 64.8}, "structure": {"cell": {"a": 9.348, "c": 6.825}, "sites": [["Ca", "4d", "1/3", "2/3", 0], ["Ca", "6g", 0.2731, 0, 0.25], ["Sn", "6g", 0.6167, 0, 0.25]], "relaxed_in": "r²SCAN", "starting_structure": "a calculated one from the Open Quantum Materials Database"}, "ground_state": {"method": "r²SCAN", "program": "dft", "energy_above_hull_meV_per_atom": 47, "magnetic_order": "none"}, "notes_on_the_results": {"notes": ["The plasma frequency is 1.28 eV in the ab plane and 2.58 along c, with a root mean square of 1.82. On their own k-mesh, these sums have 0.82 states per eV and atom at the Fermi level.", "The resistivity times λ is 64.8 × 10⁻¹⁶ Ω m² in the ab plane and 18.4 along c, with a harmonic mean of 35.1.", "The remaining notes are on the crystal's structure and ground state.", "Another structure of this formula, one from the Materials Project in space group I4/mcm, lies 41 meV per atom below the crystal."]}, "run_times": {"this_property": ["r²SCAN single point with band energies, 9 runs (16 atoms, 150 k-points): from 15 s (bands at 20 k-points) to 52 s (bands at 320 k-points) on 16 vCPUs, summing to 5.0 min.", "BoltzTraP2, band interpolation and Boltzmann transport, 5 runs (16 atoms, 6 bands): from 3 s (20 irreducible k-points) to 10 s (616 irreducible k-points) on 4 vCPUs (AMD EPYC), summing to 24 s.", "Together these used 82 vCPU-minutes."]}}